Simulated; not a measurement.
{"formula": "Sr2Sn3Ge", "space_group": "Pmm2", "property": "plasma frequency and Fermi velocity", "method": {"name": "r²SCAN", "program": "The DFT code and BoltzTraP2 26.3.1", "known_error": "In our tests on 28 metals, its plasma frequencies missed the measured ones by 13% in the median and were mostly too high, most of all in the magnets Fe and FeSn, at 1.7 and 2.6 times the measured."}, "notes": ["BoltzTraP2 interpolated the bands from 196 irreducible k-points. The sums over the Fermi surface are at 300 K, without spin–orbit coupling. The plasma frequency is Drude's, unscreened. All electrons are taken to have one mean free path λ, which isn't calculated. Correlations that make electrons heavier are left out."], "structure": {"cell": {"a": 4.43, "b": 4.637, "c": 9.209}, "sites": [["Sr", "1a", 0, 0, 0], ["Sr", "1c", 0.5, 0, 0.4724], ["Sn", "1b", 0, 0.5, 0.3081], ["Sn", "1b", 0, 0.5, 0.6396], ["Sn", "1d", 0.5, 0.5, 0.8318], ["Ge", "1d", 0.5, 0.5, 0.1358]], "relaxed_in": "r²SCAN", "starting_structure": "a calculated one from the Alexandria database"}, "values": {"plasma_frequency_eV": 4.48, "rms_fermi_velocity_1e5_m_per_s": 8.52, "resistivity_times_mean_free_path_1e-16_ohm_m2": 21.8, "lowest_plasma_frequency_eV": 3.97, "highest_plasma_frequency_eV": 5.14, "resistivity_times_mean_free_path_along_best_axis_1e-16_ohm_m2": 18.3, "resistivity_times_mean_free_path_along_worst_axis_1e-16_ohm_m2": 24.4}, "ground_state": {"method": "r²SCAN", "program": "dft", "energy_above_hull_meV_per_atom": 113, "magnetic_order": "none"}, "notes_on_the_results": {"notes": ["The plasma frequency is 5.14 eV along c, 4.23 along a and 3.97 along b, with a root mean square of 4.48. On their own k-mesh, these sums have 0.33 states per eV and atom at the Fermi level.", "The resistivity times λ is 18.3 × 10⁻¹⁶ Ω m² along c, 23.7 along a and 24.4 along b, with a harmonic mean of 21.8."]}, "run_times": {"this_property": ["r²SCAN single point with band energies (6 atoms, 216 k-points, bands at 84 k-points): 50 s on 4 vCPUs (Intel Xeon).", "r²SCAN single point with band energies, 2 runs (6 atoms, 216 k-points): 14 s (bands at 196 k-points) and 17 s (bands at 320 k-points) on 16 vCPUs (Intel Xeon).", "BoltzTraP2, band interpolation and Boltzmann transport, 2 runs (6 atoms): 6 s (4 bands, 84 irreducible k-points) and 7 s (5 bands, 196 irreducible k-points) on 4 vCPUs (AMD EPYC).", "Together these used 12 vCPU-minutes."]}}